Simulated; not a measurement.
{"material": "amorphous Si₀.₈Nb₀.₂O₂.₁ on GaN", "family": "amorphous insulators on GaN and silicon carbide", "design": {"channel": "GaN", "host": "Si", "guest": "Nb", "share": 0.2, "nitrogen": 0}, "what": "one periodic stack of amorphous Si₀.₈Nb₀.₂O₂.₁ and GaN(0001), with two interfaces", "formula": "Ga120Nb8H18N120O93Si32", "method": "Quenched from the melt with the learned potential PET-MAD, and partly relaxed in r²SCAN with the channel's inner planes held. The barriers use this stack's line-up, HSE06 edges for the channel, and dielectric-dependent PBE0 edges for the vibrating glass. The channel is two mirrored halves, whose backs are capped with hydrogen and face each other across a gap.", "check_against_measurements": {"summary": "Barriers for holes were compared with 18 photoemission values from three groups, mostly of simple oxides on GaN. A change of insulator within one group's values was 0.63 eV off, against 1.03 eV for predicting no change, but among the metal oxides alone it was hardly better than predicting no change. Barriers for electrons failed the same check (1.6 eV off, no better than no change), and oxynitrides, the interface's own dipole and the other properties are unchecked.", "properties": {"barrier for holes": {"bar": "missed, with an error in a change of 0.63 eV, where 0.5 was allowed and predicting no change gives 1.03", "least_change_taken_as_resolved": "0.65 eV"}}, "failed": {"barrier for electrons": "an error in a change of 1.63 eV, against a bar of 0.50 and 1.60 for predicting no change"}}, "known_limit": "Against 12 measured cases on GaN and SiC, ten of this method's conduction edges were within about 0.8 eV, as often high as low. MgO's was about 3 eV too low, and that of an oxide of Al and Ti 1.5 eV too high. So a change in the barrier for electrons between insulators was no better than predicting none.", "caveats": ["By our own rule, a cell is partly crystallised if its cations' strongest Bragg peak is over half a perfect crystal's. Glassy ones have 0.15 to 0.4 of it, and some lie between.", "The hybrid's gaps of these glasses can miss those of real films by about 2 eV either way. Silica's is 9.9 eV against a measured 8.9 (Afanas'ev and Stesmans, 2000), and MgO's barriers on GaN are 2.3 eV for holes and 0.1 for electrons, against a measured 1.2 and 2.8 (Supardan and colleagues, 2019)."], "against_photoemission": "This very pair wasn't compared. In the check's SiO₂ on GaN, the barrier for holes is within 0.1 eV of the median of 2 series of measurements (whose values span 1.2 eV). This design may miss by another amount.", "quench_ps": 13.8, "partly_crystallised": false, "strongest_bragg_peak_of_the_cations": 0.177, "barriers_ev": {"electrons": 2.398, "holes": 1.977}, "r2scan_gap_at_one_k_point_ev": 1.672, "largest_force_left_ev_angstrom": 0.078, "structure_from_learned_potential": {"lattice_angstrom": [[9.567, 5.524, 0.0], [-9.567, 5.524, 0.0], [0.0, 0.0, 48.082]], "sites_fractional": [["Ga", 0.0015, 0.4984, 0.5824], ["Ga", 0.1673, 0.8328, 0.584], ["Ga", 0.9989, 0.9998, 0.5858], ["Ga", 0.1658, 0.3372, 0.5855], ["Ga", 0.3388, 0.6668, 0.582], ["Ga", 0.3347, 0.1608, 0.5838], ["Ga", 0.5035, 0.5028, 0.5818], ["Ga", 0.6694, 0.8363, 0.5844], ["Ga", 0.4986, 0.9948, 0.581], ["Ga", 0.6632, 0.3359, 0.5858], ["Ga", 0.8373, 0.6689, 0.5848], ["Ga", 0.8312, 0.1687, 0.5827], ["N", 0.1692, 0.6652, 0.5703], ["N", 0.3307, 0.9935, 0.5689], ["N", 0.1684, 0.1686, 0.5729], ["N", 0.334, 0.4958, 0.5697], ["N", 0.5041, 0.8325, 0.5686], ["N", 0.499, 0.3337, 0.5708], ["N", 0.6718, 0.6688, 0.5704], ["N", 0.834, 0.0021, 0.5709], ["N", 0.6625, 0.1706, 0.5704], ["N", 0.8318, 0.4969, 0.5714], ["N", 0.0009, 0.8355, 0.5705], ["N", 0.0008, 0.3337, 0.5696], ["Ga", 0.1673, 0.667, 0.5296], ["Ga", 0.3325, 0.9986, 0.529], ["Ga", 0.1666, 0.167, 0.5309], ["Ga", 0.3328, 0.4987, 0.5294], ["Ga", 0.501, 0.8331, 0.5289], ["Ga", 0.5001, 0.3331, 0.5298], ["Ga", 0.6681, 0.6676, 0.5297], ["Ga", 0.8334, 0.9999, 0.5301], ["Ga", 0.6663, 0.168, 0.5297], ["Ga", 0.8325, 0.4992, 0.5301], ["Ga", 0.0002, 0.834, 0.5301], ["Ga", 0.0006, 0.3335, 0.5294], ["N", 0.0, 0.5, 0.5162], ["N", 0.1667, 0.8333, 0.5162], ["N", 0.0, 0.0, 0.5162], ["N", 0.1667, 0.3333, 0.5162], ["N", 0.3333, 0.6667, 0.5162], ["N", 0.3333, 0.1667, 0.5162], ["N", 0.5, 0.5, 0.5162], ["N", 0.6667, 0.8333, 0.5162], ["N", 0.5, 0.0, 0.5162], ["N", 0.6667, 0.3333, 0.5162], ["N", 0.8333, 0.6667, 0.5162], ["N", 0.8333, 0.1667, 0.5162], ["Ga", 0.0, 0.5, 0.4755], ["Ga", 0.1667, 0.8333, 0.4755], ["Ga", 0.0, 0.0, 0.4755], ["Ga", 0.1667, 0.3333, 0.4755], ["Ga", 0.3333, 0.6667, 0.4755], ["Ga", 0.3333, 0.1667, 0.4755], ["Ga", 0.5, 0.5, 0.4755], ["Ga", 0.6667, 0.8333, 0.4755], ["Ga", 0.5, 0.0, 0.4755], ["Ga", 0.6667, 0.3333, 0.4755], ["Ga", 0.8333, 0.6667, 0.4755], ["Ga", 0.8333, 0.1667, 0.4755], ["N", 0.1667, 0.6667, 0.4622], ["N", 0.3333, 1.0, 0.4622], ["N", 0.1667, 0.1667, 0.4622], ["N", 0.3333, 0.5, 0.4622], ["N", 0.5, 0.8333, 0.4622], ["N", 0.5, 0.3333, 0.4622], ["N", 0.6667, 0.6667, 0.4622], ["N", 0.8333, 1.0, 0.4622], ["N", 0.6667, 0.1667, 0.4622], ["N", 0.8333, 0.5, 0.4622], ["N", 0.0, 0.8333, 0.4622], ["N", 1.0, 0.3333, 0.4622], ["Ga", 0.1667, 0.6667, 0.4215], ["Ga", 0.3333, 1.0, 0.4215], ["Ga", 0.1667, 0.1667, 0.4215], ["Ga", 0.3333, 0.5, 0.4215], ["Ga", 0.5, 0.8333, 0.4215], ["Ga", 0.5, 0.3333, 0.4215], ["Ga", 0.6667, 0.6667, 0.4215], ["Ga", 0.8333, 1.0, 0.4215], ["Ga", 0.6667, 0.1667, 0.4215], ["Ga", 0.8333, 0.5, 0.4215], ["Ga", 0.0, 0.8333, 0.4215], ["Ga", 1.0, 0.3333, 0.4215], ["N", 0.0, 0.5, 0.4082], ["N", 0.1667, 0.8333, 0.4082], ["N", 0.0, 0.0, 0.4082], ["N", 0.1667, 0.3333, 0.4082], ["N", 0.3333, 0.6667, 0.4082], ["N", 0.3333, 0.1667, 0.4082], ["N", 0.5, 0.5, 0.4082], ["N", 0.6667, 0.8333, 0.4082], ["N", 0.5, 0.0, 0.4082], ["N", 0.6667, 0.3333, 0.4082], ["N", 0.8333, 0.6667, 0.4082], ["N", 0.8333, 0.1667, 0.4082], ["Ga", 0.0, 0.5, 0.3675], ["Ga", 0.1667, 0.8333, 0.3675], ["Ga", 0.0, 0.0, 0.3675], ["Ga", 0.1667, 0.3333, 0.3675], ["Ga", 0.3333, 0.6667, 0.3675], ["Ga", 0.3333, 0.1667, 0.3675], ["Ga", 0.5, 0.5, 0.3675], ["Ga", 0.6667, 0.8333, 0.3675], ["Ga", 0.5, 0.0, 0.3675], ["Ga", 0.6667, 0.3333, 0.3675], ["Ga", 0.8333, 0.6667, 0.3675], ["Ga", 0.8333, 0.1667, 0.3675], ["N", 0.1667, 0.6667, 0.3542], ["N", 0.3333, 1.0, 0.3542], ["N", 0.1667, 0.1667, 0.3542], ["N", 0.3333, 0.5, 0.3542], ["N", 0.5, 0.8333, 0.3542], ["N", 0.5, 0.3333, 0.3542], ["N", 0.6667, 0.6667, 0.3542], ["N", 0.8333, 1.0, 0.3542], ["N", 0.6667, 0.1667, 0.3542], ["N", 0.8333, 0.5, 0.3542], ["N", 0.0, 0.8333, 0.3542], ["N", 1.0, 0.3333, 0.3542], ["H", 0.3333, 1.0, 0.3329], ["H", 0.1667, 0.1667, 0.3329], ["H", 0.3333, 0.5, 0.3329], ["H", 0.5, 0.8333, 0.3329], ["H", 0.6667, 0.6667, 0.3329], ["H", 0.6667, 0.1667, 0.3329], ["H", 0.8333, 0.5, 0.3329], ["H", 0.0, 0.8333, 0.3329], ["H", 1.0, 0.3333, 0.3329], ["Ga", 0.0028, 0.4963, 0.0013], ["Ga", 0.1713, 0.8295, 0.0006], ["Ga", 0.0057, 0.0001, 0.0027], ["Ga", 0.1738, 0.335, 0.0015], ["Ga", 0.3382, 0.6691, 0.0006], ["Ga", 0.3353, 0.1678, 0.0007], ["Ga", 0.5042, 0.4992, 0.0002], ["Ga", 0.6687, 0.8286, 0.9999], ["Ga", 0.5097, 0.001, 0.0007], ["Ga", 0.6597, 0.3233, 0.0001], ["Ga", 0.8381, 0.6658, 0.0017], ["Ga", 0.8372, 0.1642, 0.9993], ["N", 0.1686, 0.6621, 0.0144], ["N", 0.3397, 0.9987, 0.0119], ["N", 0.1716, 0.1689, 0.0147], ["N", 0.3402, 0.5033, 0.0135], ["N", 0.5065, 0.8362, 0.0143], ["N", 0.5012, 0.3328, 0.0144], ["N", 0.672, 0.6651, 0.0135], ["N", 0.8342, 0.9978, 0.0128], ["N", 0.6736, 0.1643, 0.0136], ["N", 0.8307, 0.4927, 0.0125], ["N", 0.0052, 0.832, 0.0143], ["N", 0.001, 0.3291, 0.0132], ["Ga", 0.1672, 0.6661, 0.0544], ["Ga", 0.3343, 0.9999, 0.0536], ["Ga", 0.1679, 0.1675, 0.0547], ["Ga", 0.3348, 0.501, 0.054], ["Ga", 0.501, 0.8339, 0.0543], ["Ga", 0.5003, 0.3336, 0.0543], ["Ga", 0.6671, 0.6664, 0.0541], ["Ga", 0.8326, 0.9997, 0.0538], ["Ga", 0.6678, 0.1663, 0.0542], ["Ga", 0.8325, 0.4985, 0.0538], ["Ga", 0.0008, 0.8331, 0.0545], ["Ga", 0.9998, 0.3324, 0.054], ["N", 0.0, 0.5, 0.0673], ["N", 0.1667, 0.8333, 0.0673], ["N", 0.0, 0.0, 0.0673], ["N", 0.1667, 0.3333, 0.0673], ["N", 0.3333, 0.6667, 0.0673], ["N", 0.3333, 0.1667, 0.0673], ["N", 0.5, 0.5, 0.0673], ["N", 0.6667, 0.8333, 0.0673], ["N", 0.5, 0.0, 0.0673], ["N", 0.6667, 0.3333, 0.0673], ["N", 0.8333, 0.6667, 0.0673], ["N", 0.8333, 0.1667, 0.0673], ["Ga", 0.0, 0.5, 0.108], ["Ga", 0.1667, 0.8333, 0.108], ["Ga", 0.0, 0.0, 0.108], ["Ga", 0.1667, 0.3333, 0.108], ["Ga", 0.3333, 0.6667, 0.108], ["Ga", 0.3333, 0.1667, 0.108], ["Ga", 0.5, 0.5, 0.108], ["Ga", 0.6667, 0.8333, 0.108], ["Ga", 0.5, 0.0, 0.108], ["Ga", 0.6667, 0.3333, 0.108], ["Ga", 0.8333, 0.6667, 0.108], ["Ga", 0.8333, 0.1667, 0.108], ["N", 0.1667, 0.6667, 0.1213], ["N", 0.3333, 1.0, 0.1213], ["N", 0.1667, 0.1667, 0.1213], ["N", 0.3333, 0.5, 0.1213], ["N", 0.5, 0.8333, 0.1213], ["N", 0.5, 0.3333, 0.1213], ["N", 0.6667, 0.6667, 0.1213], ["N", 0.8333, 1.0, 0.1213], ["N", 0.6667, 0.1667, 0.1213], ["N", 0.8333, 0.5, 0.1213], ["N", 0.0, 0.8333, 0.1213], ["N", 1.0, 0.3333, 0.1213], ["Ga", 0.1667, 0.6667, 0.162], ["Ga", 0.3333, 1.0, 0.162], ["Ga", 0.1667, 0.1667, 0.162], ["Ga", 0.3333, 0.5, 0.162], ["Ga", 0.5, 0.8333, 0.162], ["Ga", 0.5, 0.3333, 0.162], ["Ga", 0.6667, 0.6667, 0.162], ["Ga", 0.8333, 1.0, 0.162], ["Ga", 0.6667, 0.1667, 0.162], ["Ga", 0.8333, 0.5, 0.162], ["Ga", 0.0, 0.8333, 0.162], ["Ga", 1.0, 0.3333, 0.162], ["N", 0.0, 0.5, 0.1754], ["N", 0.1667, 0.8333, 0.1754], ["N", 0.0, 0.0, 0.1754], ["N", 0.1667, 0.3333, 0.1754], ["N", 0.3333, 0.6667, 0.1754], ["N", 0.3333, 0.1667, 0.1754], ["N", 0.5, 0.5, 0.1754], ["N", 0.6667, 0.8333, 0.1754], ["N", 0.5, 0.0, 0.1754], ["N", 0.6667, 0.3333, 0.1754], ["N", 0.8333, 0.6667, 0.1754], ["N", 0.8333, 0.1667, 0.1754], ["Ga", 0.0, 0.5, 0.2161], ["Ga", 0.1667, 0.8333, 0.2161], ["Ga", 0.0, 0.0, 0.2161], ["Ga", 0.1667, 0.3333, 0.2161], ["Ga", 0.3333, 0.6667, 0.2161], ["Ga", 0.3333, 0.1667, 0.2161], ["Ga", 0.5, 0.5, 0.2161], ["Ga", 0.6667, 0.8333, 0.2161], ["Ga", 0.5, 0.0, 0.2161], ["Ga", 0.6667, 0.3333, 0.2161], ["Ga", 0.8333, 0.6667, 0.2161], ["Ga", 0.8333, 0.1667, 0.2161], ["N", 0.1667, 0.6667, 0.2294], ["N", 0.3333, 1.0, 0.2294], ["N", 0.1667, 0.1667, 0.2294], ["N", 0.3333, 0.5, 0.2294], ["N", 0.5, 0.8333, 0.2294], ["N", 0.5, 0.3333, 0.2294], ["N", 0.6667, 0.6667, 0.2294], ["N", 0.8333, 1.0, 0.2294], ["N", 0.6667, 0.1667, 0.2294], ["N", 0.8333, 0.5, 0.2294], ["N", 0.0, 0.8333, 0.2294], ["N", 1.0, 0.3333, 0.2294], ["H", 0.3333, 1.0, 0.2506], ["H", 0.1667, 0.1667, 0.2506], ["H", 0.3333, 0.5, 0.2506], ["H", 0.5, 0.8333, 0.2506], ["H", 0.6667, 0.6667, 0.2506], ["H", 0.6667, 0.1667, 0.2506], ["H", 0.8333, 0.5, 0.2506], ["H", 0.0, 0.8333, 0.2506], ["H", 1.0, 0.3333, 0.2506], ["O", 0.0214, 0.5279, 0.6234], ["O", 0.7037, 0.5871, 0.9216], ["O", 0.5454, 0.539, 0.623], ["Si", 0.3323, 0.0524, 0.6974], ["O", 0.7054, 0.2246, 0.917], ["O", 0.006, 0.6672, 0.6677], ["O", 0.574, 0.148, 0.7695], ["O", 0.0987, 0.4965, 0.8], ["Si", 0.7083, 0.1016, 0.9351], ["O", 0.4412, 0.0713, 0.7217], ["O", 0.5931, 0.2331, 0.9661], ["O", 0.2539, 0.8356, 0.8855], ["Si", 0.5433, 0.4853, 0.9307], ["O", 0.039, 0.1553, 0.9205], ["Si", 0.6159, 0.6679, 0.7742], ["O", 0.9494, 0.8318, 0.7738], ["O", 0.1186, 0.1491, 0.6654], ["O", 0.0026, 0.5064, 0.9621], ["O", 0.1749, 0.9269, 0.7003], ["O", 0.9773, 0.6686, 0.9196], ["O", 0.6919, 0.7701, 0.8906], ["O", 0.652, 0.4976, 0.8228], ["O", 0.1465, 0.3718, 0.6223], ["O", 0.2189, 0.1148, 0.7984], ["O", 0.0889, 0.4384, 0.9115], ["Si", 0.5053, 0.4947, 0.8239], ["O", 0.2751, 0.4031, 0.6855], ["Si", 0.0319, 0.0169, 0.9338], ["O", 0.3339, 0.1739, 0.963], ["O", 0.349, 0.652, 0.7093], ["O", 0.3665, 0.7211, 0.9645], ["Si", 0.2232, 0.2446, 0.8144], ["O", 0.5211, 0.3307, 0.9222], ["O", 0.1672, 0.0086, 0.9236], ["O", 0.6378, 0.0344, 0.8123], ["O", 0.9827, 0.9867, 0.6231], ["O", 0.3779, 0.1213, 0.618], ["O", 0.0226, 0.7238, 0.7329], ["Si", 0.2726, 0.2664, 0.6732], ["Si", 0.856, 0.7053, 0.9293], ["O", 0.851, 0.0621, 0.6608], ["Nb", 0.4927, 0.6628, 0.8847], ["O", 0.7439, 0.0166, 0.912], ["O", 0.379, 0.3145, 0.6469], ["Nb", 0.2652, 0.0063, 0.8922], ["O", 0.5168, 0.4864, 0.9629], ["O", 0.8631, 0.6481, 0.6219], ["O", 0.1952, 0.3386, 0.7932], ["Si", 0.0598, 0.6086, 0.8112], ["O", 0.6934, 0.2837, 0.8155], ["Si", 0.4103, 0.6175, 0.7367], ["O", 0.1219, 0.9868, 0.8689], ["O", 0.0593, 0.3563, 0.75], ["Si", 0.5117, 0.8082, 0.9482], ["O", 0.6373, 0.7932, 0.9625], ["Si", 0.025, 0.6546, 0.951], ["O", 0.4853, 0.779, 0.9157], ["O", 0.3747, 0.3402, 0.8288], ["Si", 0.5716, 0.9869, 0.8421], ["Si", 0.009, 0.6711, 0.6336], ["O", 0.6259, 0.8995, 0.8607], ["O", 0.9009, 0.017, 0.8711], ["Si", 0.0868, 0.4439, 0.6427], ["O", 0.1489, 0.6874, 0.8389], ["Si", 0.7444, 0.4293, 0.8305], ["O", 0.9202, 0.0458, 0.7902], ["Si", 0.2822, 0.7648, 0.8578], ["O", 0.6568, 0.8099, 0.6224], ["Nb", 0.9888, 0.7748, 0.6957], ["O", 0.1534, 0.7921, 0.9633], ["O", 0.1736, 0.3693, 0.9641], ["Si", 0.8277, 0.19, 0.6516], ["Si", 0.547, 0.418, 0.6443], ["O", 0.4319, 0.0799, 0.9209], ["Nb", 0.5108, 0.1112, 0.6404], ["O", 0.7953, 0.6611, 0.707], ["O", 0.6248, 0.3425, 0.7296], ["O", 0.9446, 0.8941, 0.8279], ["O", 0.4086, 0.1709, 0.8742], ["O", 0.2012, 0.5659, 0.6628], ["O", 0.8264, 0.2083, 0.6185], ["Si", 0.517, 0.6756, 0.6326], ["O", 0.6194, 0.3399, 0.6267], ["O", 0.093, 0.717, 0.7866], ["Si", 0.0697, 0.8034, 0.7622], ["O", 0.6809, 0.1723, 0.6626], ["O", 0.2113, 0.9529, 0.7592], ["Si", 0.5104, 0.1949, 0.7445], ["O", 0.5204, 0.981, 0.6193], ["O", 0.4046, 0.8963, 0.841], ["O", 0.9039, 0.5375, 0.8241], ["O", 0.6147, 0.1154, 0.8645], ["O", 0.8365, 0.2193, 0.7789], ["O", 0.2963, 0.5682, 0.7612], ["Si", 0.0172, 0.0192, 0.85], ["Nb", 0.5956, 0.2395, 0.8867], ["Si", 0.1598, 0.4419, 0.7752], ["O", 0.5752, 0.985, 0.9548], ["O", 0.1093, 0.1778, 0.8394], ["O", 0.721, 0.7833, 0.796], ["O", 0.9005, 0.8649, 0.9243], ["Nb", 0.9477, 0.1547, 0.7559], ["O", 0.7121, 0.3941, 0.865], ["Nb", 0.0399, 0.3144, 0.9368], ["O", 0.8344, 0.0606, 0.7298], ["Si", 0.2288, 0.1064, 0.7644], ["O", 0.8409, 0.1844, 0.9577], ["O", 0.4907, 0.5613, 0.7955], ["Si", 0.326, 0.5669, 0.6803], ["Si", 0.9702, 0.0209, 0.6548], ["O", 0.3341, 0.6625, 0.8695], ["O", 0.5501, 0.7342, 0.7527], ["O", 0.0178, 0.0265, 0.9662], ["O", 0.4799, 0.6474, 0.6654], ["Si", 0.6915, 0.174, 0.7923], ["O", 0.3894, 0.2221, 0.7569], ["O", 0.1138, 0.1292, 0.749], ["Si", 0.465, 0.1976, 0.9449], ["O", 0.8798, 0.6703, 0.963], ["O", 0.4609, 0.5088, 0.7247], ["O", 0.1458, 0.8041, 0.6217], ["Nb", 0.6282, 0.5068, 0.7175], ["O", 0.5118, 0.5804, 0.852], ["O", 0.3347, 0.2007, 0.6956], ["Si", 0.7486, 0.933, 0.8842], ["O", 0.6029, 0.4623, 0.6757], ["O", 0.6748, 0.5848, 0.7561], ["O", 0.9618, 0.3359, 0.6627], ["O", 0.94, 0.8894, 0.6753], ["O", 0.3786, 0.6552, 0.618], ["O", 0.391, 0.0166, 0.6696], ["Si", 0.8867, 0.8916, 0.7963], ["O", 0.4446, 0.5146, 0.9102]]}, "structure_after_r2scan": {"lattice_angstrom": [[9.567, 5.524, 0.0], [-9.567, 5.524, 0.0], [0.0, 0.0, 48.082]], "sites_fractional": [["Ga", 0.9993, 0.4987, 0.5827], ["Ga", 0.1653, 0.8333, 0.5838], ["Ga", 0.9976, 0.0007, 0.5854], ["Ga", 0.1639, 0.3386, 0.5851], ["Ga", 0.337, 0.6677, 0.5817], ["Ga", 0.3327, 0.1617, 0.5836], ["Ga", 0.5019, 0.5037, 0.5821], ["Ga", 0.6677, 0.8366, 0.5843], ["Ga", 0.4972, 0.9961, 0.5813], ["Ga", 0.6621, 0.3358, 0.5858], ["Ga", 0.8357, 0.6696, 0.5843], ["Ga", 0.8293, 0.1702, 0.5827], ["N", 0.1673, 0.6654, 0.5702], ["N", 0.3295, 0.9943, 0.5689], ["N", 0.1669, 0.1698, 0.5726], ["N", 0.3333, 0.4968, 0.5697], ["N", 0.503, 0.8342, 0.5686], ["N", 0.4983, 0.3349, 0.5709], ["N", 0.6699, 0.6691, 0.5703], ["N", 0.8323, 0.0034, 0.571], ["N", 0.6607, 0.1707, 0.5701], ["N", 0.8305, 0.4974, 0.5712], ["N", 0.9996, 0.8365, 0.5702], ["N", 0.9991, 0.3346, 0.5693], ["Ga", 0.1669, 0.667, 0.5297], ["Ga", 0.3324, 0.9986, 0.5292], ["Ga", 0.1664, 0.1673, 0.5309], ["Ga", 0.3329, 0.4988, 0.5294], ["Ga", 0.501, 0.8336, 0.529], ["Ga", 0.5001, 0.3334, 0.5299], ["Ga", 0.6678, 0.6676, 0.5298], ["Ga", 0.8332, 0.0002, 0.5302], ["Ga", 0.6659, 0.168, 0.5297], ["Ga", 0.8323, 0.4991, 0.5301], ["Ga", 0.0, 0.8341, 0.53], ["Ga", 0.0004, 0.3338, 0.5294], ["N", 0.0, 0.5, 0.5162], ["N", 0.1667, 0.8333, 0.5162], ["N", 0.0, 0.0, 0.5162], ["N", 0.1667, 0.3333, 0.5162], ["N", 0.3333, 0.6667, 0.5162], ["N", 0.3333, 0.1667, 0.5162], ["N", 0.5, 0.5, 0.5162], ["N", 0.6667, 0.8333, 0.5162], ["N", 0.5, 0.0, 0.5162], ["N", 0.6667, 0.3333, 0.5162], ["N", 0.8333, 0.6667, 0.5162], ["N", 0.8333, 0.1667, 0.5162], ["Ga", 0.0, 0.5, 0.4755], ["Ga", 0.1667, 0.8333, 0.4755], ["Ga", 0.0, 0.0, 0.4755], ["Ga", 0.1667, 0.3333, 0.4755], ["Ga", 0.3333, 0.6667, 0.4755], ["Ga", 0.3333, 0.1667, 0.4755], ["Ga", 0.5, 0.5, 0.4755], ["Ga", 0.6667, 0.8333, 0.4755], ["Ga", 0.5, 0.0, 0.4755], ["Ga", 0.6667, 0.3333, 0.4755], ["Ga", 0.8333, 0.6667, 0.4755], ["Ga", 0.8333, 0.1667, 0.4755], ["N", 0.1667, 0.6667, 0.4622], ["N", 0.3333, 1.0, 0.4622], ["N", 0.1667, 0.1667, 0.4622], ["N", 0.3333, 0.5, 0.4622], ["N", 0.5, 0.8333, 0.4622], ["N", 0.5, 0.3333, 0.4622], ["N", 0.6667, 0.6667, 0.4622], ["N", 0.8333, 1.0, 0.4622], ["N", 0.6667, 0.1667, 0.4622], ["N", 0.8333, 0.5, 0.4622], ["N", 0.0, 0.8333, 0.4622], ["N", 1.0, 0.3333, 0.4622], ["Ga", 0.1667, 0.6667, 0.4215], ["Ga", 0.3333, 1.0, 0.4215], ["Ga", 0.1667, 0.1667, 0.4215], ["Ga", 0.3333, 0.5, 0.4215], ["Ga", 0.5, 0.8333, 0.4215], ["Ga", 0.5, 0.3333, 0.4215], ["Ga", 0.6667, 0.6667, 0.4215], ["Ga", 0.8333, 1.0, 0.4215], ["Ga", 0.6667, 0.1667, 0.4215], ["Ga", 0.8333, 0.5, 0.4215], ["Ga", 0.0, 0.8333, 0.4215], ["Ga", 1.0, 0.3333, 0.4215], ["N", 0.0, 0.5, 0.4082], ["N", 0.1667, 0.8333, 0.4082], ["N", 0.0, 0.0, 0.4082], ["N", 0.1667, 0.3333, 0.4082], ["N", 0.3333, 0.6667, 0.4082], ["N", 0.3333, 0.1667, 0.4082], ["N", 0.5, 0.5, 0.4082], ["N", 0.6667, 0.8333, 0.4082], ["N", 0.5, 0.0, 0.4082], ["N", 0.6667, 0.3333, 0.4082], ["N", 0.8333, 0.6667, 0.4082], ["N", 0.8333, 0.1667, 0.4082], ["Ga", 0.0, 0.5, 0.3675], ["Ga", 0.1667, 0.8333, 0.3675], ["Ga", 0.0, 0.0, 0.3675], ["Ga", 0.1667, 0.3333, 0.3675], ["Ga", 0.3333, 0.6667, 0.3675], ["Ga", 0.3333, 0.1667, 0.3675], ["Ga", 0.5, 0.5, 0.3675], ["Ga", 0.6667, 0.8333, 0.3675], ["Ga", 0.5, 0.0, 0.3675], ["Ga", 0.6667, 0.3333, 0.3675], ["Ga", 0.8333, 0.6667, 0.3675], ["Ga", 0.8333, 0.1667, 0.3675], ["N", 0.1667, 0.6667, 0.3542], ["N", 0.3333, 1.0, 0.3542], ["N", 0.1667, 0.1667, 0.3542], ["N", 0.3333, 0.5, 0.3542], ["N", 0.5, 0.8333, 0.3542], ["N", 0.5, 0.3333, 0.3542], ["N", 0.6667, 0.6667, 0.3542], ["N", 0.8333, 1.0, 0.3542], ["N", 0.6667, 0.1667, 0.3542], ["N", 0.8333, 0.5, 0.3542], ["N", 0.0, 0.8333, 0.3542], ["N", 1.0, 0.3333, 0.3542], ["H", 0.3333, 1.0, 0.3329], ["H", 0.1667, 0.1667, 0.3329], ["H", 0.3333, 0.5, 0.3329], ["H", 0.5, 0.8333, 0.3329], ["H", 0.6667, 0.6667, 0.3329], ["H", 0.6667, 0.1667, 0.3329], ["H", 0.8333, 0.5, 0.3329], ["H", 0.0, 0.8333, 0.3329], ["H", 1.0, 0.3333, 0.3329], ["Ga", 0.0005, 0.4972, 0.0008], ["Ga", 0.1695, 0.8301, 0.0], ["Ga", 0.003, 0.0012, 0.0023], ["Ga", 0.172, 0.3354, 0.0003], ["Ga", 0.3358, 0.6688, 0.0006], ["Ga", 0.3329, 0.1681, 0.0003], ["Ga", 0.502, 0.4995, 0.9999], ["Ga", 0.6656, 0.8292, 0.9995], ["Ga", 0.5074, 0.0007, 0.9995], ["Ga", 0.6571, 0.3234, 0.9995], ["Ga", 0.8357, 0.6665, 0.0015], ["Ga", 0.8341, 0.1648, 0.9992], ["N", 0.1662, 0.6626, 0.0142], ["N", 0.3378, 0.9991, 0.0115], ["N", 0.1697, 0.1698, 0.0144], ["N", 0.3378, 0.5029, 0.0133], ["N", 0.5041, 0.8365, 0.0142], ["N", 0.4996, 0.3333, 0.0141], ["N", 0.6699, 0.6661, 0.0133], ["N", 0.8315, 0.9984, 0.0128], ["N", 0.6704, 0.1647, 0.0133], ["N", 0.8288, 0.4935, 0.0122], ["N", 0.0035, 0.8333, 0.0139], ["N", 0.9995, 0.3301, 0.0127], ["Ga", 0.1669, 0.6662, 0.0543], ["Ga", 0.3343, 0.9999, 0.0534], ["Ga", 0.1678, 0.1679, 0.0544], ["Ga", 0.3342, 0.5006, 0.0538], ["Ga", 0.5008, 0.8342, 0.0542], ["Ga", 0.5001, 0.3338, 0.0541], ["Ga", 0.6667, 0.6667, 0.054], ["Ga", 0.8321, 0.9997, 0.0537], ["Ga", 0.6672, 0.1662, 0.054], ["Ga", 0.8321, 0.4985, 0.0536], ["Ga", 0.0008, 0.8334, 0.0543], ["Ga", 0.9998, 0.3325, 0.0538], ["N", 0.0, 0.5, 0.0673], ["N", 0.1667, 0.8333, 0.0673], ["N", 0.0, 0.0, 0.0673], ["N", 0.1667, 0.3333, 0.0673], ["N", 0.3333, 0.6667, 0.0673], ["N", 0.3333, 0.1667, 0.0673], ["N", 0.5, 0.5, 0.0673], ["N", 0.6667, 0.8333, 0.0673], ["N", 0.5, 0.0, 0.0673], ["N", 0.6667, 0.3333, 0.0673], ["N", 0.8333, 0.6667, 0.0673], ["N", 0.8333, 0.1667, 0.0673], ["Ga", 0.0, 0.5, 0.108], ["Ga", 0.1667, 0.8333, 0.108], ["Ga", 0.0, 0.0, 0.108], ["Ga", 0.1667, 0.3333, 0.108], ["Ga", 0.3333, 0.6667, 0.108], ["Ga", 0.3333, 0.1667, 0.108], ["Ga", 0.5, 0.5, 0.108], ["Ga", 0.6667, 0.8333, 0.108], ["Ga", 0.5, 0.0, 0.108], ["Ga", 0.6667, 0.3333, 0.108], ["Ga", 0.8333, 0.6667, 0.108], ["Ga", 0.8333, 0.1667, 0.108], ["N", 0.1667, 0.6667, 0.1213], ["N", 0.3333, 1.0, 0.1213], ["N", 0.1667, 0.1667, 0.1213], ["N", 0.3333, 0.5, 0.1213], ["N", 0.5, 0.8333, 0.1213], ["N", 0.5, 0.3333, 0.1213], ["N", 0.6667, 0.6667, 0.1213], ["N", 0.8333, 1.0, 0.1213], ["N", 0.6667, 0.1667, 0.1213], ["N", 0.8333, 0.5, 0.1213], ["N", 0.0, 0.8333, 0.1213], ["N", 1.0, 0.3333, 0.1213], ["Ga", 0.1667, 0.6667, 0.162], ["Ga", 0.3333, 1.0, 0.162], ["Ga", 0.1667, 0.1667, 0.162], ["Ga", 0.3333, 0.5, 0.162], ["Ga", 0.5, 0.8333, 0.162], ["Ga", 0.5, 0.3333, 0.162], ["Ga", 0.6667, 0.6667, 0.162], ["Ga", 0.8333, 1.0, 0.162], ["Ga", 0.6667, 0.1667, 0.162], ["Ga", 0.8333, 0.5, 0.162], ["Ga", 0.0, 0.8333, 0.162], ["Ga", 1.0, 0.3333, 0.162], ["N", 0.0, 0.5, 0.1754], ["N", 0.1667, 0.8333, 0.1754], ["N", 0.0, 0.0, 0.1754], ["N", 0.1667, 0.3333, 0.1754], ["N", 0.3333, 0.6667, 0.1754], ["N", 0.3333, 0.1667, 0.1754], ["N", 0.5, 0.5, 0.1754], ["N", 0.6667, 0.8333, 0.1754], ["N", 0.5, 0.0, 0.1754], ["N", 0.6667, 0.3333, 0.1754], ["N", 0.8333, 0.6667, 0.1754], ["N", 0.8333, 0.1667, 0.1754], ["Ga", 0.0, 0.5, 0.2161], ["Ga", 0.1667, 0.8333, 0.2161], ["Ga", 0.0, 0.0, 0.2161], ["Ga", 0.1667, 0.3333, 0.2161], ["Ga", 0.3333, 0.6667, 0.2161], ["Ga", 0.3333, 0.1667, 0.2161], ["Ga", 0.5, 0.5, 0.2161], ["Ga", 0.6667, 0.8333, 0.2161], ["Ga", 0.5, 0.0, 0.2161], ["Ga", 0.6667, 0.3333, 0.2161], ["Ga", 0.8333, 0.6667, 0.2161], ["Ga", 0.8333, 0.1667, 0.2161], ["N", 0.1667, 0.6667, 0.2294], ["N", 0.3333, 1.0, 0.2294], ["N", 0.1667, 0.1667, 0.2294], ["N", 0.3333, 0.5, 0.2294], ["N", 0.5, 0.8333, 0.2294], ["N", 0.5, 0.3333, 0.2294], ["N", 0.6667, 0.6667, 0.2294], ["N", 0.8333, 1.0, 0.2294], ["N", 0.6667, 0.1667, 0.2294], ["N", 0.8333, 0.5, 0.2294], ["N", 0.0, 0.8333, 0.2294], ["N", 1.0, 0.3333, 0.2294], ["H", 0.3333, 1.0, 0.2506], ["H", 0.1667, 0.1667, 0.2506], ["H", 0.3333, 0.5, 0.2506], ["H", 0.5, 0.8333, 0.2506], ["H", 0.6667, 0.6667, 0.2506], ["H", 0.6667, 0.1667, 0.2506], ["H", 0.8333, 0.5, 0.2506], ["H", 0.0, 0.8333, 0.2506], ["H", 1.0, 0.3333, 0.2506], ["O", 0.0167, 0.532, 0.6233], ["O", 0.6994, 0.5933, 0.9207], ["O", 0.5398, 0.5404, 0.6232], ["Si", 0.3228, 0.0574, 0.6984], ["O", 0.6982, 0.2275, 0.9164], ["O", 0.9988, 0.6726, 0.6678], ["O", 0.5494, 0.1569, 0.7728], ["O", 0.0663, 0.4969, 0.7967], ["Si", 0.6972, 0.1061, 0.9359], ["O", 0.4266, 0.0761, 0.7237], ["O", 0.5908, 0.2381, 0.965], ["O", 0.2422, 0.85, 0.8824], ["Si", 0.5393, 0.4923, 0.9302], ["O", 0.0214, 0.1591, 0.9205], ["Si", 0.5998, 0.671, 0.7747], ["O", 0.9327, 0.8362, 0.7744], ["O", 0.1093, 0.1551, 0.6649], ["O", 0.9972, 0.5069, 0.9613], ["O", 0.1648, 0.9308, 0.6997], ["O", 0.9725, 0.6723, 0.9191], ["O", 0.6818, 0.7749, 0.8902], ["O", 0.6233, 0.4811, 0.8222], ["O", 0.1425, 0.3785, 0.6214], ["O", 0.1961, 0.1241, 0.7982], ["O", 0.0765, 0.4368, 0.9108], ["Si", 0.4857, 0.4948, 0.8239], ["O", 0.266, 0.4085, 0.6847], ["Si", 0.0217, 0.0235, 0.9335], ["O", 0.3303, 0.1784, 0.9627], ["O", 0.3396, 0.6588, 0.7088], ["O", 0.36, 0.7191, 0.9644], ["Si", 0.1984, 0.2537, 0.8139], ["O", 0.5168, 0.3374, 0.922], ["O", 0.1596, 0.0229, 0.9223], ["O", 0.6287, 0.0385, 0.812], ["O", 0.9831, 0.9908, 0.6226], ["O", 0.3709, 0.1216, 0.618], ["O", 0.0098, 0.7314, 0.7336], ["Si", 0.2634, 0.2702, 0.6732], ["Si", 0.8514, 0.7092, 0.9292], ["O", 0.8429, 0.0655, 0.6577], ["Nb", 0.4826, 0.6674, 0.8846], ["O", 0.7292, 0.0175, 0.913], ["O", 0.3693, 0.315, 0.6468], ["Nb", 0.2554, 0.0208, 0.8906], ["O", 0.5151, 0.4942, 0.9625], ["O", 0.8594, 0.651, 0.6214], ["O", 0.1719, 0.3448, 0.7918], ["Si", 0.043, 0.6151, 0.8105], ["O", 0.7011, 0.2927, 0.8161], ["Si", 0.3968, 0.6226, 0.7367], ["O", 0.1157, 0.0078, 0.8671], ["O", 0.0418, 0.3613, 0.7474], ["Si", 0.5045, 0.8108, 0.9483], ["O", 0.6341, 0.8007, 0.9619], ["Si", 0.0194, 0.6562, 0.9505], ["O", 0.4768, 0.7845, 0.9158], ["O", 0.347, 0.3471, 0.8293], ["Si", 0.5586, 0.9889, 0.8416], ["Si", 0.0044, 0.6752, 0.6338], ["O", 0.6127, 0.9047, 0.8613], ["O", 0.8869, 0.0253, 0.872], ["Si", 0.0837, 0.4492, 0.6424], ["O", 0.1368, 0.6794, 0.8383], ["Si", 0.733, 0.4345, 0.8306], ["O", 0.8961, 0.0472, 0.7875], ["Si", 0.2706, 0.7681, 0.8568], ["O", 0.655, 0.8116, 0.6222], ["Nb", 0.9781, 0.7795, 0.6959], ["O", 0.1484, 0.7933, 0.9627], ["O", 0.1735, 0.375, 0.9631], ["Si", 0.8234, 0.1978, 0.6508], ["Si", 0.5378, 0.4187, 0.645], ["O", 0.4255, 0.0876, 0.9196], ["Nb", 0.5044, 0.1162, 0.6411], ["O", 0.7825, 0.6636, 0.7063], ["O", 0.6099, 0.3455, 0.7308], ["O", 0.9267, 0.9069, 0.8279], ["O", 0.4013, 0.1859, 0.8738], ["O", 0.1994, 0.5745, 0.6616], ["O", 0.8235, 0.223, 0.6176], ["Si", 0.5144, 0.6792, 0.6328], ["O", 0.6097, 0.3407, 0.6271], ["O", 0.0873, 0.7333, 0.7875], ["Si", 0.0558, 0.8126, 0.7628], ["O", 0.6778, 0.1804, 0.662], ["O", 0.1948, 0.9634, 0.7591], ["Si", 0.4922, 0.2018, 0.7462], ["O", 0.5199, 0.9897, 0.6195], ["O", 0.3927, 0.8923, 0.8384], ["O", 0.887, 0.556, 0.823], ["O", 0.5948, 0.1181, 0.8633], ["O", 0.81, 0.2169, 0.7744], ["O", 0.2779, 0.5725, 0.7602], ["Si", 0.0005, 0.0319, 0.8499], ["Nb", 0.5871, 0.245, 0.8866], ["Si", 0.1372, 0.4466, 0.7732], ["O", 0.5629, 0.9872, 0.9555], ["O", 0.0803, 0.1887, 0.8381], ["O", 0.7032, 0.785, 0.7968], ["O", 0.8938, 0.8683, 0.9242], ["Nb", 0.9297, 0.1587, 0.7532], ["O", 0.705, 0.4002, 0.8651], ["Nb", 0.031, 0.3211, 0.9375], ["O", 0.8274, 0.0685, 0.7255], ["Si", 0.21, 0.1154, 0.7644], ["O", 0.8305, 0.1876, 0.9581], ["O", 0.4735, 0.5611, 0.7952], ["Si", 0.3205, 0.5734, 0.6801], ["Si", 0.9638, 0.0249, 0.654], ["O", 0.3242, 0.6701, 0.8702], ["O", 0.5348, 0.7386, 0.7532], ["O", 0.0124, 0.0342, 0.966], ["O", 0.475, 0.6521, 0.6654], ["Si", 0.6776, 0.178, 0.7922], ["O", 0.3703, 0.2318, 0.7568], ["O", 0.0972, 0.1354, 0.7475], ["Si", 0.4605, 0.2031, 0.9443], ["O", 0.8745, 0.6708, 0.9626], ["O", 0.4495, 0.5161, 0.7243], ["O", 0.1413, 0.8065, 0.6214], ["Nb", 0.617, 0.5115, 0.7184], ["O", 0.5022, 0.5875, 0.8516], ["O", 0.3235, 0.2048, 0.696], ["Si", 0.7348, 0.9378, 0.8849], ["O", 0.5903, 0.4618, 0.6764], ["O", 0.6627, 0.5928, 0.7563], ["O", 0.9594, 0.3404, 0.6624], ["O", 0.9304, 0.8922, 0.6744], ["O", 0.3781, 0.6597, 0.6176], ["O", 0.3875, 0.0259, 0.6709], ["Si", 0.8679, 0.8977, 0.7962], ["O", 0.4384, 0.5184, 0.9099]]}, "definitions": "The barrier for holes is the channel's valence edge less the insulator's, and that for electrons is the insulator's conduction edge less the channel's. By our own rule, the glass's valence edge passes over one filled level for every 20 anions, which in oxides usually puts it 0.2 to 0.7 eV under the highest, and with nitrogen can put it further. Its conduction edge passes over up to as many empty levels that are spread over fewer than ten atoms.", "run_times": ["r²SCAN and HSE06 on the channel's crystal (4 atoms): 11 s on 16 vCPUs (Intel Xeon).", "melt, quench and vibrations of the glass with PET-MAD, 6 runs (124 atoms): 2,899 to 3,081 s each on 4 vCPUs (AMD EPYC).", "r²SCAN relaxation of the glass in the DFT code, 6 runs (124 atoms): 140 to 520 s each on 16 vCPUs (AMD EPYC, Intel Xeon).", "levels of the glass in the DFT code, once with HSE06 and twice with dielectric-dependent PBE0, 6 runs (124 atoms): 265 to 949 s each on 16 vCPUs (AMD EPYC, Intel Xeon).", "melt and quench of the insulator on the channel with PET-MAD, 10 runs (301 atoms): 733 to 3,755 s each on 16 vCPUs (AMD EPYC, Intel Xeon).", "r²SCAN relaxation of the stack in the DFT code, 10 runs (391 atoms): 423 to 1,255 s each on 16 vCPUs (AMD EPYC, Intel Xeon)."]}